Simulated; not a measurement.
{"material": "amorphous SiO₂/largely crystalline HfO₂ with an oxide layer of 75% Na and 25% Li", "family": "dipole layers between amorphous silica and largely crystalline hafnia", "design": {"dopant": "Li", "codopant": "Na", "share": 75}, "added_cations_1e14_per_cm2": {"Li": 1.81, "Na": 5.44}, "method": "Learned potentials made this structure. NEP89 quenched the two films, and PET-MAD relaxed them, and then, with every mass set to 25 u, melted the middle of the stack at 5000 K, held it at 3200 K for 4.5 ps, cooled it to 1400 K in 9 ps and then to 100 K, and relaxed it. r²SCAN at 500 eV (PAW, Γ point, dipole correction) then relaxed it for up to 12 steps, towards 0.12 eV/Å. Atoms tagged 0 stayed where the potentials put them, and those tagged 2 moved as one body. The undoped stacks' and crystalline oxides' values were calculated beforehand in the DFT code, with the same PAW files. A threshold shift is the vacuum step of a blank, which is the same stack with a layer of HfO₂, less this stack's.", "check_against_measurements": "This method missed its check: for six elements, differences between mean shifts were 0.32 V off, where 0.25 was allowed and predicting no change gives 0.44. That supports a large change's direction, and not its size. The other quantities are unchecked. No measured shift was compared for Li. No measured shift was compared for Na.", "limits": "There is no silicon channel, gate metal or fixed charge, and the layer was put at the interface by hand. The potentials have no explicit long-range electrostatics. PET-MAD's energies favour large dipoles more than r²SCAN's do, so it probably exaggerates differences between layers. The slab's free faces can set its gap. The melt's height is fixed by an assumed volume for each oxide, which the added thickness mostly repeats.", "note": "This is one small glass. Its step scatters from glass to glass by 0.6 to 1.2 V, depending on the layer, so only the mean of many is a prediction. A state's shares are as the DFT code divides it among the atoms, and another division would give other shares.", "zero_of_the_shifts": "The blank only adds HfO₂ to HfO₂, which should shift nothing, yet its vacuum step lies 0.26 ± 0.05 V from that of the stack with no layer, for an unknown cause. So the zero of these shifts is unsure by about that much, and those from the blank were mostly more negative than the measured ones.", "threshold_shift_of_all_cells_V": {"mean": -1.454, "standard_error": 0.088, "cells": 125, "mean_from_the_stack_with_no_layer": -1.189}, "r2SCAN": {"vacuum_step_hafnia_less_silica_eV": -0.723, "slab_gap_eV": 3.906, "highest_filled_state_shares": {"O": 0.94, "Si": 0.04, "Hf": 0.0, "Na": 0.0, "Li": 0.02}, "lowest_empty_state_shares": {"O": 0.39, "Si": 0.0, "Hf": 0.61, "Na": 0.0, "Li": 0.0}, "threshold_shift_V": -0.051, "largest_force_left_eV_per_angstrom": 0.081, "dopants": {"Li": {"effective_coordination_number": 2.21, "oxygen_bond_angstrom": 1.868, "share_of_its_oxygens_on_Si": 0.8, "share_of_its_oxygens_on_Hf": 0.6}, "Na": {"effective_coordination_number": 4.34, "oxygen_bond_angstrom": 2.4, "share_of_its_oxygens_on_Si": 0.67, "share_of_its_oxygens_on_Hf": 0.7}}, "Si_O_Si_bridges": 40, "oxygens_on_one_Si": 16, "O_O_bonds": 0}, "structure_from_the_learned_potentials": {"cell_angstrom": [10.5, 10.5, 28.0], "elements": "O O O O O O Si O O O O Si O Si O O O O O O Si Si O O O Si O O Si Si O O Si O O O Si Si O O O Si O Si O Si O O O O O Si Si Si O O Si Si O Si O Si O Si O O O Si O O O Si O O O Hf O O O Hf Hf Hf O O O Hf Hf O O O O O O O O O O O Hf O O Hf O Hf O Hf O O Hf Hf O O Hf O O Hf Hf Hf O O O O O Hf Hf Hf O O O O O O Hf O O O Hf Hf O O Hf Hf O O Na Na O Li Na Na O Na O Li Na O", "tags": "100011010110110101000100011010111101001101001011100110001101101100100010121122221211212212122221111112212112212121122112222121111212211211122212111111111111", "positions_angstrom": [[0.135, 5.836, 13.202], [0.661, 9.747, 8.257], [6.392, 0.08, 5.992], [7.056, 6.276, 7.882], [9.117, 0.997, 12.005], [6.59, 4.491, 9.838], [3.548, 4.322, 8.504], [3.352, 9.028, 15.329], [1.014, 5.761, 5.634], [1.917, 9.299, 10.762], [6.164, 5.348, 14.919], [2.032, 4.522, 5.933], [4.369, 7.092, 11.007], [7.103, 9.602, 9.991], [0.21, 8.219, 6.139], [8.662, 1.936, 9.499], [8.786, 9.761, 6.981], [3.45, 5.336, 9.67], [6.623, 9.384, 8.406], [3.448, 2.837, 9.151], [7.683, 5.137, 8.812], [5.322, 8.045, 11.867], [4.848, 4.446, 7.534], [6.923, 8.059, 6.056], [3.56, 4.6, 5.281], [10.404, 5.762, 9.571], [4.889, 4.566, 11.77], [0.083, 6.417, 8.045], [1.538, 10.227, 9.528], [8.781, 2.547, 8.006], [5.589, 7.254, 13.254], [2.495, 5.491, 12.117], [2.717, 10.25, 16.211], [4.25, 9.221, 12.306], [0.452, 0.403, 5.878], [0.53, 0.914, 10.131], [10.4, 6.648, 6.435], [6.131, 1.59, 6.559], [0.388, 4.277, 9.772], [7.968, 7.178, 14.377], [1.228, 3.154, 5.484], [1.15, 6.471, 12.201], [7.602, 1.926, 7.118], [0.953, 1.858, 6.445], [0.609, 6.754, 10.675], [5.069, 4.354, 5.927], [8.762, 5.841, 9.795], [6.59, 8.349, 10.91], [6.515, 0.374, 10.787], [2.431, 1.623, 7.054], [10.278, 2.245, 7.499], [2.525, 9.245, 12.284], [9.375, 0.773, 10.452], [3.51, 1.493, 8.246], [5.62, 2.829, 5.607], [5.017, 1.381, 7.713], [6.793, 6.26, 13.765], [6.477, 4.38, 11.504], [8.871, 6.285, 5.949], [3.789, 5.614, 11.208], [2.414, 0.026, 13.205], [7.275, 6.494, 6.29], [7.29, 5.449, 12.415], [7.885, 2.582, 15.813], [2.263, 4.556, 7.545], [8.531, 4.134, 7.874], [8.742, 9.836, 9.963], [10.399, 9.663, 6.811], [6.222, 5.468, 5.535], [3.064, 0.186, 9.056], [8.416, 4.083, 15.575], [7.186, 9.444, 6.871], [0.116, 1.23, 18.86], [4.02, 10.36, 22.707], [2.822, 9.793, 17.774], [7.496, 8.927, 15.409], [9.256, 2.714, 20.705], [7.516, 7.92, 22.661], [7.522, 10.363, 22.71], [5.768, 3.962, 22.289], [5.74, 3.36, 18.528], [7.519, 1.303, 21.184], [6.63, 9.739, 13.633], [3.699, 3.883, 18.408], [4.018, 2.668, 22.656], [4.633, 10.334, 14.271], [4.022, 6.548, 21.183], [9.269, 0.184, 20.896], [0.617, 6.653, 19.153], [4.017, 5.111, 22.715], [0.352, 8.95, 18.107], [2.262, 2.708, 20.704], [0.523, 5.107, 22.719], [9.264, 7.962, 20.704], [5.771, 0.185, 20.892], [7.794, 4.101, 18.279], [7.018, 2.934, 11.827], [5.321, 9.208, 18.492], [10.003, 0.044, 17.168], [7.48, 1.526, 19.073], [6.397, 2.522, 16.608], [5.772, 9.213, 22.282], [5.765, 2.711, 20.701], [7.42, 5.521, 16.635], [7.518, 5.112, 22.719], [9.401, 2.914, 18.621], [9.113, 6.614, 16.94], [0.513, 2.665, 22.66], [9.266, 3.962, 22.294], [5.695, 7.31, 18.495], [5.771, 5.432, 20.899], [3.669, 1.0, 15.751], [7.519, 6.551, 21.189], [8.246, 9.433, 17.791], [3.802, 6.748, 19.13], [2.273, 9.21, 22.282], [0.523, 6.545, 21.187], [9.262, 7.731, 18.515], [5.266, 1.553, 13.562], [2.278, 7.957, 20.697], [7.512, 2.669, 22.662], [4.026, 7.918, 22.655], [9.271, 5.435, 20.907], [2.165, 8.084, 18.512], [4.019, 1.299, 21.182], [7.073, 1.107, 12.757], [7.965, 1.799, 14.42], [9.292, 9.702, 15.407], [0.586, 3.937, 18.278], [0.528, 7.916, 22.654], [2.265, 6.567, 17.167], [2.271, 5.43, 20.897], [9.27, 9.214, 22.287], [5.693, 5.302, 17.719], [6.062, 10.278, 15.987], [0.521, 10.357, 22.713], [2.17, 5.078, 18.537], [6.197, 0.311, 17.948], [1.173, 0.257, 16.057], [2.267, 0.182, 20.893], [0.518, 1.297, 21.186], [2.269, 3.961, 22.289], [7.529, 6.802, 19.126], [5.772, 7.96, 20.697], [10.317, 6.893, 15.059], [0.191, 0.31, 13.88], [1.824, 7.878, 12.817], [4.897, 2.419, 15.289], [2.447, 1.82, 18.276], [4.069, 6.775, 15.43], [8.994, 1.866, 16.829], [6.147, 2.204, 9.734], [6.472, 7.51, 16.612], [1.175, 2.805, 10.068], [9.235, 4.164, 13.08], [4.758, 1.506, 18.655]]}, "structure_after_r2SCAN": {"cell_angstrom": [10.5, 10.5, 28.0], "elements": "O O O O O O Si O O O O Si O Si O O O O O O Si Si O O O Si O O Si Si O O Si O O O Si Si O O O Si O Si O Si O O O O O Si Si Si O O Si Si O Si O Si O Si O O O Si O O O Si O O O Hf O O O Hf Hf Hf O O O Hf Hf O O O O O O O O O O O Hf O O Hf O Hf O Hf O O Hf Hf O O Hf O O Hf Hf Hf O O O O O Hf Hf Hf O O O O O O Hf O O O Hf Hf O O Hf Hf O O Na Na O Li Na Na O Na O Li Na O", "tags": "100011010110110101000100011010111101001101001011100110001101101100100010121122221211212212122221111112212112212121122112222121111212211211122212111111111111", "positions_angstrom": [[0.102, 5.921, 13.241], [0.661, 9.747, 8.257], [6.392, 0.08, 5.992], [7.056, 6.276, 7.882], [9.081, 1.043, 11.991], [6.546, 4.546, 9.813], [3.548, 4.322, 8.504], [3.206, 9.239, 15.217], [1.014, 5.761, 5.634], [1.877, 9.253, 10.706], [6.051, 5.467, 14.844], [2.032, 4.522, 5.933], [4.28, 7.182, 10.956], [7.081, 9.645, 9.979], [0.21, 8.219, 6.139], [8.656, 1.949, 9.498], [8.786, 9.761, 6.981], [3.434, 5.353, 9.654], [6.623, 9.384, 8.406], [3.448, 2.837, 9.151], [7.683, 5.137, 8.812], [5.221, 8.148, 11.817], [4.848, 4.446, 7.534], [6.923, 8.059, 6.056], [3.56, 4.6, 5.281], [10.409, 5.758, 9.573], [4.856, 4.664, 11.757], [0.083, 6.417, 8.045], [1.528, 10.239, 9.519], [8.781, 2.547, 8.006], [5.469, 7.357, 13.205], [2.461, 5.553, 12.116], [2.582, 10.489, 16.074], [4.156, 9.324, 12.265], [0.452, 0.403, 5.878], [0.518, 0.917, 10.136], [10.4, 6.648, 6.435], [6.131, 1.59, 6.559], [0.422, 4.284, 9.769], [7.853, 7.314, 14.306], [1.228, 3.154, 5.484], [1.112, 6.523, 12.213], [7.602, 1.926, 7.118], [0.953, 1.858, 6.445], [0.577, 6.77, 10.682], [5.069, 4.354, 5.927], [8.766, 5.82, 9.798], [6.522, 8.416, 10.898], [6.494, 0.443, 10.728], [2.431, 1.623, 7.054], [10.278, 2.245, 7.499], [2.43, 9.318, 12.244], [9.364, 0.789, 10.446], [3.51, 1.493, 8.246], [5.62, 2.829, 5.607], [5.017, 1.381, 7.713], [6.688, 6.386, 13.7], [6.44, 4.472, 11.476], [8.871, 6.285, 5.949], [3.741, 5.688, 11.185], [2.248, 0.154, 13.053], [7.275, 6.494, 6.29], [7.232, 5.568, 12.374], [7.742, 2.78, 15.714], [2.263, 4.556, 7.545], [8.531, 4.134, 7.874], [8.722, 9.85, 9.978], [10.399, 9.663, 6.811], [6.222, 5.468, 5.535], [3.064, 0.186, 9.056], [8.302, 4.278, 15.502], [7.186, 9.444, 6.871], [-0.035, 1.464, 18.736], [3.843, 10.605, 22.564], [2.651, 10.053, 17.644], [7.42, 9.073, 15.351], [9.079, 2.958, 20.562], [7.339, 8.165, 22.518], [7.345, 10.608, 22.567], [5.59, 4.206, 22.146], [5.563, 3.57, 18.402], [7.342, 1.548, 21.042], [6.556, 9.849, 13.551], [3.525, 4.126, 18.295], [3.84, 2.912, 22.514], [4.578, 10.47, 14.198], [3.845, 6.792, 21.041], [9.092, 0.428, 20.753], [0.454, 6.903, 19.007], [3.839, 5.355, 22.572], [0.193, 9.2, 17.989], [2.085, 2.952, 20.561], [0.345, 5.352, 22.576], [9.087, 8.206, 20.561], [5.594, 0.429, 20.749], [7.63, 4.314, 18.16], [6.982, 3.028, 11.787], [5.14, 9.414, 18.311], [9.88, 0.267, 17.013], [7.301, 1.752, 18.944], [6.249, 2.711, 16.468], [5.594, 9.457, 22.139], [5.588, 2.956, 20.558], [7.294, 5.724, 16.555], [7.34, 5.357, 22.576], [9.253, 3.128, 18.495], [8.956, 6.889, 16.796], [0.335, 2.91, 22.517], [9.089, 4.207, 22.151], [5.52, 7.515, 18.36], [5.594, 5.676, 20.757], [3.576, 1.2, 15.61], [7.342, 6.795, 21.046], [8.088, 9.662, 17.601], [3.612, 6.975, 18.989], [2.096, 9.454, 22.139], [0.346, 6.789, 21.044], [9.112, 7.973, 18.387], [5.183, 1.658, 13.417], [2.101, 8.201, 20.554], [7.334, 2.914, 22.519], [3.849, 8.163, 22.512], [9.093, 5.68, 20.764], [2.007, 8.331, 18.367], [3.842, 1.543, 21.039], [7.029, 1.203, 12.691], [7.868, 1.987, 14.331], [9.228, 9.841, 15.278], [0.412, 4.181, 18.159], [0.35, 8.16, 22.511], [2.097, 6.819, 17.014], [2.094, 5.674, 20.754], [9.093, 9.459, 22.144], [5.528, 5.516, 17.604], [5.962, 10.448, 15.858], [0.343, 10.601, 22.57], [2.002, 5.324, 18.392], [6.033, 0.522, 17.808], [1.051, 0.531, 15.915], [2.09, 0.426, 20.75], [0.341, 1.542, 21.044], [2.091, 4.206, 22.147], [7.37, 7.04, 18.976], [5.595, 8.205, 20.554], [10.273, 7.238, 14.967], [0.093, 0.5, 13.759], [1.784, 7.939, 12.819], [4.774, 2.614, 15.086], [2.281, 2.067, 18.129], [3.889, 6.958, 15.305], [8.84, 2.063, 16.727], [6.115, 2.279, 9.705], [6.305, 7.69, 16.484], [1.184, 2.84, 10.276], [9.124, 4.318, 13.266], [4.588, 1.729, 18.495]]}, "run_times": ["melt and quench of 2 cells with the learned potential PET-MAD, 64 runs (156 atoms): 2,071 to 7,393 s each on 4 vCPUs (AMD EPYC, Intel Xeon).", "r²SCAN relaxation, 126 runs (156 atoms): 105 to 1,042 s each on 16 vCPUs (AMD EPYC, Intel Xeon).", "HSE06 single point, 4 runs (156 atoms): 309 to 415 s each on 16 vCPUs (AMD EPYC)."]}